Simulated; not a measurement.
{"material": "amorphous Ta₇₄Nb₆Te₂₀ oxide", "family": "optical oxide films and glasses", "design": {"base": "Ta", "second": "Nb", "second_percent": 6, "third": "Te", "third_percent": 20, "fourth": null, "fourth_percent": 0}, "nominal_atomic_percent": {"Nb": 1.76, "O": 70.59, "Ta": 21.76, "Te": 5.88}, "method": "One cell of this glass, which learned potentials quenched from the melt and DFT then relaxed. One cell's values scatter about the glass's. Springs kept the hot anions from pairing. So fast a quench leaves more disorder than a real glass has, and the composition may really crystallise or unmix. VASP then calculated the cells in r²SCAN+rVV10 at one k-point, without spin. A cell counts as relaxed if no force is over 0.15 eV/Å. A learned potential proposes how the ions follow a strain or a field, and directions in which it slides are pinned. That can leave one cell's modulus a fifth too high. The moduli are Voigt's averages, an upper bound. Neighbours are counted within 1.32 times the cation's usual distance to its three nearest anions, and their means are over the cations. The mean bond length averages each kind of bond's median. The formation energy is from the elements' crystals and molecules, whose runs had their own cutoff and k-meshes, with no correction. The electrons' responses are plain r²SCAN's. The spectrum is of independent electrons on a finer mesh, with the empty bands raised by HSE06's shift. Tauc's line is fitted where α is 30,000 to 200,000 per cm, and no gap is given where it ends well below the cells' lowest transitions. The index is at 633 nm, from ε∞ in a finite field, with that spectrum's dispersion.", "check_against_measurements": {"summary": "Against measurements on dense films and bulk glasses of oxides and oxynitrides, this method's mean error, and its root-mean-square error in a change, were: density 1% low and 5% (45 cases); Young's modulus 18% low and 21% (29 cases); index 1% high and 3% (34 cases); dielectric constant κ 3% low and 37% (76 cases); Tauc gap 13% low and 23% (31 cases, and 1 with no value). Over amorphous materials of all sorts, they were 1% high and 2% for 50 bond lengths, and 1% high and 13% for 53 coordination numbers. No formation energy or thermal conductivity was compared.", "properties": {"density": {"bar": "met", "least_change_taken_as_resolved": "12%"}, "Young's modulus": {"bar": "missed, with an error in a change of 21% (23% among films), against a bar of 11% and 64% for predicting no change", "least_change_taken_as_resolved": "26%"}, "refractive index": {"bar": "missed, with an error in a change of 4.1% among films, against a bar of 3.5% and 19% for predicting no change", "least_change_taken_as_resolved": "7%"}, "dielectric constant κ": {"bar": "missed, with an error in a change of 37% (45% among films), against a bar of 15% and 90% for predicting no change", "least_change_taken_as_resolved": "57%"}, "Tauc gap": {"bar": "missed, with an error in a change of 23%, against a bar of 9% and 39% for predicting no change", "least_change_taken_as_resolved": "26%"}, "mean bond length": {"bar": "missed, with an error in a change of 2.7% among films, against a bar of 2% and 22% for predicting no change", "least_change_taken_as_resolved": "4%"}, "mean coordination number": {"bar": "missed, with an error in a change of 13% (15% among films), against a bar of 10% and 69% for predicting no change", "least_change_taken_as_resolved": "17%"}}}, "atoms_in_the_cell": {"Nb": 2, "O": 72, "Ta": 22, "Te": 6}, "density_g_per_cm3": 6.956, "youngs_modulus_gpa": 71.089, "mean_coordination": 5.3, "mean_bond_length_angstrom": 1.964, "formation_energy_ev_per_atom": -2.644, "static_dielectric_constant": 21.605, "refractive_index": 2.134, "tauc_gap_ev": 4.053, "bulk_modulus_gpa": 63.775, "shear_modulus_gpa": 27.046, "electronic_dielectric_constant": 4.341, "hse06_gap_between_levels_at_gamma_ev": 3.965, "failures": [], "structure_from_the_learned_potential": {"cubic_cell_side_angstrom": 11.377, "positions_angstrom": {"Nb": [[2.63, 9.226, 6.097], [2.112, 3.654, 8.496]], "O": [[6.777, 9.115, 5.814], [9.515, 3.733, 6.594], [2.715, 9.962, 4.486], [5.066, 8.094, 3.729], [10.346, 9.375, 10.381], [9.009, 4.519, 8.964], [0.486, 10.903, 8.549], [1.0, 4.49, 7.105], [8.928, 7.563, 1.585], [4.512, 5.178, 2.254], [6.582, 4.802, 8.956], [9.609, 11.335, 6.607], [3.778, 2.73, 1.162], [4.53, 0.605, 5.371], [4.58, 5.692, 11.045], [7.13, 4.415, 5.927], [7.042, 4.706, 2.454], [8.607, 9.603, 3.636], [1.64, 8.81, 9.602], [1.652, 0.033, 2.383], [4.231, 0.55, 2.304], [5.732, 5.733, 4.518], [2.515, 5.872, 9.025], [8.781, 3.448, 3.916], [6.485, 1.916, 2.142], [8.159, 5.521, 11.306], [0.505, 10.871, 5.708], [4.394, 8.686, 6.796], [4.41, 2.758, 6.683], [0.225, 2.12, 5.964], [10.939, 0.449, 10.944], [6.058, 10.66, 3.251], [6.705, 9.676, 8.678], [9.313, 8.942, 7.956], [0.826, 9.475, 0.761], [7.126, 2.148, 9.616], [5.172, 7.348, 8.959], [9.954, 0.806, 4.002], [3.022, 10.802, 7.196], [7.716, 8.08, 10.611], [4.634, 5.41, 7.174], [6.51, 8.938, 1.586], [11.26, 7.185, 2.527], [5.702, 11.074, 11.15], [2.256, 0.169, 11.014], [9.518, 5.91, 3.915], [11.113, 9.568, 3.331], [0.959, 3.544, 9.92], [0.959, 8.428, 6.755], [8.196, 11.178, 9.999], [11.167, 6.977, 8.78], [3.835, 3.755, 9.192], [2.87, 7.428, 5.187], [10.033, 8.467, 5.336], [3.592, 9.535, 1.323], [7.304, 6.855, 7.364], [0.25, 6.04, 11.282], [6.018, 0.508, 7.503], [10.671, 1.894, 8.709], [4.455, 0.949, 9.279], [9.717, 6.211, 6.691], [9.397, 2.992, 11.191], [3.371, 4.85, 4.834], [7.651, 7.257, 3.807], [5.136, 3.022, 3.934], [7.28, 1.185, 4.478], [2.76, 6.824, 2.481], [2.237, 1.919, 7.88], [6.254, 3.685, 0.133], [0.943, 2.266, 0.761], [1.021, 4.655, 2.33], [2.586, 7.231, 0.036]], "Ta": [[8.642, 9.433, 9.677], [11.173, 0.696, 7.266], [4.105, 0.956, 7.393], [5.395, 1.094, 3.865], [8.256, 5.159, 7.382], [9.666, 7.849, 3.422], [7.812, 3.897, 10.372], [5.207, 10.355, 1.405], [6.049, 8.329, 7.557], [4.777, 5.498, 9.174], [10.285, 10.522, 4.823], [2.441, 1.234, 1.131], [3.915, 6.554, 3.959], [10.993, 2.242, 10.577], [4.904, 4.284, 5.715], [6.72, 8.981, 3.996], [7.671, 5.208, 4.077], [6.352, 0.476, 9.375], [5.437, 3.475, 1.774], [0.728, 10.299, 10.425], [1.354, 6.984, 9.972], [10.612, 7.81, 7.202]], "Te": [[10.935, 5.482, 1.63], [8.492, 1.762, 3.12], [7.264, 7.089, 0.799], [11.157, 3.928, 5.731], [1.704, 9.451, 2.457], [3.011, 5.583, 0.971]]}}, "structure_relaxed_by_dft": {"cubic_cell_side_angstrom": 11.325, "positions_angstrom": {"Nb": [[2.616, 9.16, 6.069], [2.119, 3.586, 8.406]], "O": [[6.728, 9.115, 5.809], [9.477, 3.721, 6.527], [2.775, 9.931, 4.481], [5.019, 8.07, 3.742], [10.331, 9.313, 10.343], [9.028, 4.486, 8.925], [0.524, 10.86, 8.525], [0.995, 4.495, 7.071], [8.833, 7.516, 1.596], [4.474, 5.176, 2.238], [6.573, 4.773, 8.88], [9.654, 11.321, 6.581], [3.744, 2.75, 1.162], [4.491, 0.634, 5.356], [4.53, 5.613, 11.003], [7.062, 4.372, 5.908], [7.02, 4.714, 2.421], [8.573, 9.59, 3.638], [1.669, 8.759, 9.555], [1.623, 0.029, 2.399], [4.201, 0.564, 2.29], [5.692, 5.707, 4.482], [2.533, 5.829, 8.96], [8.715, 3.416, 3.889], [6.456, 1.913, 2.127], [8.12, 5.511, 11.237], [0.569, 10.824, 5.649], [4.357, 8.548, 6.785], [4.238, 2.778, 6.666], [0.243, 2.167, 5.852], [10.903, 0.45, 10.872], [6.022, 10.62, 3.228], [6.669, 9.67, 8.667], [9.248, 8.94, 7.918], [0.832, 9.425, 0.788], [7.118, 2.15, 9.531], [5.204, 7.31, 8.98], [9.917, 0.804, 3.968], [3.037, 10.707, 7.201], [7.671, 8.053, 10.572], [4.614, 5.41, 7.138], [6.463, 8.88, 1.613], [11.195, 7.136, 2.464], [5.691, 11.012, 11.089], [2.263, 0.189, 10.991], [9.488, 5.881, 3.911], [11.059, 9.491, 3.324], [1.011, 3.503, 9.865], [0.945, 8.385, 6.759], [8.196, 11.166, 9.98], [11.063, 6.944, 8.784], [3.821, 3.694, 9.126], [2.772, 7.386, 5.12], [9.976, 8.435, 5.326], [3.545, 9.489, 1.326], [7.28, 6.824, 7.311], [0.29, 5.956, 11.255], [5.984, 0.501, 7.441], [10.651, 1.902, 8.642], [4.443, 0.98, 9.244], [9.685, 6.171, 6.653], [9.339, 2.976, 11.165], [3.329, 4.828, 4.803], [7.621, 7.228, 3.847], [5.125, 3.026, 3.929], [7.27, 1.172, 4.434], [2.714, 6.795, 2.437], [2.086, 1.814, 7.799], [6.224, 3.672, 0.108], [0.903, 2.273, 0.784], [0.965, 4.601, 2.409], [2.598, 7.189, 0.013]], "Ta": [[8.615, 9.414, 9.66], [11.266, 0.739, 7.216], [4.069, 0.942, 7.361], [5.377, 1.096, 3.85], [8.224, 5.101, 7.353], [9.637, 7.824, 3.397], [7.792, 3.866, 10.3], [5.169, 10.3, 1.397], [6.036, 8.291, 7.537], [4.745, 5.471, 9.117], [10.231, 10.487, 4.84], [2.416, 1.255, 1.165], [3.871, 6.528, 3.915], [10.946, 2.247, 10.521], [4.861, 4.261, 5.68], [6.69, 8.946, 3.987], [7.636, 5.181, 4.069], [6.334, 0.459, 9.318], [5.421, 3.489, 1.753], [0.753, 10.243, 10.386], [1.343, 6.932, 9.904], [10.538, 7.782, 7.183]], "Te": [[10.868, 5.413, 1.631], [8.469, 1.742, 3.069], [7.202, 7.036, 0.771], [11.124, 3.964, 5.67], [1.7, 9.409, 2.474], [2.964, 5.547, 0.945]]}}, "run_times": ["melt and quench on the learned potential PET-MAD-S 1.6 (with VASP's single points, to correct its pressure), 6 runs (102 atoms): 5,179 to 10,619 s each on 4 vCPUs (AMD EPYC, Intel Xeon).", "r²SCAN+rVV10 relaxation in VASP, 6 runs (102 atoms): 690 to 2,232 s each on 16 vCPUs (AMD EPYC, Intel Xeon).", "r²SCAN response to a field in VASP, 4 runs (102 atoms): 3,250 to 4,739 s each on 16 vCPUs (AMD EPYC).", "r²SCAN+rVV10 force constants in VASP, 4 runs (102 atoms): 599 to 800 s each on 16 vCPUs (AMD EPYC, Intel Xeon).", "r²SCAN+rVV10 elastic constants in VASP, 6 runs (102 atoms): 840 to 1,934 s each on 16 vCPUs (AMD EPYC, Intel Xeon).", "HSE06 levels in VASP, 4 runs (102 atoms): 297 to 362 s each on 16 vCPUs (AMD EPYC, Intel Xeon).", "r²SCAN optical spectrum in VASP, 4 runs (102 atoms): 599 to 1,015 s each on 16 vCPUs (AMD EPYC, Intel Xeon).", "r²SCAN response to a field in VASP (again, by damped steps, as the Born charges had missed their sum rule) (102 atoms): 4,655 s on 16 vCPUs (AMD EPYC)."]}